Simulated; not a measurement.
{"material": "amorphous SiO₂/largely crystalline HfO₂ with an oxide layer of 50% Y and 50% Zr", "family": "dipole layers between amorphous silica and largely crystalline hafnia", "design": {"dopant": "Y", "codopant": "Zr", "share": 50}, "added_cations_1e14_per_cm2": {"Y": 3.63, "Zr": 3.63}, "method": "Learned potentials made this structure. NEP89 quenched the two films, and PET-MAD relaxed them, and then, with every mass set to 25 u, melted the middle of the stack at 5000 K, held it at 3200 K for 4.5 ps, cooled it to 1400 K in 9 ps and then to 100 K, and relaxed it. r²SCAN at 500 eV (PAW, Γ point, dipole correction) then relaxed it for up to 12 steps, towards 0.12 eV/Å. Atoms tagged 0 stayed where the potentials put them, and those tagged 2 moved as one body. The undoped stacks' and crystalline oxides' values were calculated beforehand in the DFT code, with the same PAW files. A threshold shift is the vacuum step of a blank, which is the same stack with a layer of HfO₂, less this stack's.", "check_against_measurements": "This method missed its check: for six elements, differences between mean shifts were 0.32 V off, where 0.25 was allowed and predicting no change gives 0.44. That supports a large change's direction, and not its size. The other quantities are unchecked. Measured with Y alone, in other stacks: −0.14 V for 0.1 nm of its oxide, and −0.22 V for 0.7 nm (Zheng et al., IEEE Transactions on Electron Devices, 2022). No measured shift was compared for Zr.", "limits": "There is no silicon channel, gate metal or fixed charge, and the layer was put at the interface by hand. The potentials have no explicit long-range electrostatics. PET-MAD's energies favour large dipoles more than r²SCAN's do, so it probably exaggerates differences between layers. The slab's free faces can set its gap. The melt's height is fixed by an assumed volume for each oxide, which the added thickness mostly repeats.", "note": "This is one small glass. Its step scatters from glass to glass by 0.6 to 1.2 V, depending on the layer, so only the mean of many is a prediction. A state's shares are as the DFT code divides it among the atoms, and another division would give other shares.", "zero_of_the_shifts": "The blank only adds HfO₂ to HfO₂, which should shift nothing, yet its vacuum step lies 0.26 ± 0.05 V from that of the stack with no layer, for an unknown cause. So the zero of these shifts is unsure by about that much, and those from the blank were mostly more negative than the measured ones.", "threshold_shift_of_all_cells_V": {"mean": -0.286, "standard_error": 0.068, "cells": 128, "mean_from_the_stack_with_no_layer": -0.021}, "r2SCAN": {"vacuum_step_hafnia_less_silica_eV": -0.688, "slab_gap_eV": 4.451, "highest_filled_state_shares": {"O": 0.95, "Si": 0.0, "Hf": 0.04, "Y": 0.0, "Zr": 0.0}, "lowest_empty_state_shares": {"O": 0.47, "Si": 0.04, "Hf": 0.1, "Y": 0.08, "Zr": 0.32}, "threshold_shift_V": -0.939, "largest_force_left_eV_per_angstrom": 0.104, "dopants": {"Y": {"effective_coordination_number": 5.53, "oxygen_bond_angstrom": 2.25, "share_of_its_oxygens_on_Si": 0.3, "share_of_its_oxygens_on_Hf": 0.7}, "Zr": {"effective_coordination_number": 5.02, "oxygen_bond_angstrom": 2.06, "share_of_its_oxygens_on_Si": 0.35, "share_of_its_oxygens_on_Hf": 0.47}}, "Si_O_Si_bridges": 43, "oxygens_on_one_Si": 10, "O_O_bonds": 0}, "structure_from_the_learned_potentials": {"cell_angstrom": [10.5, 10.5, 29.0], "elements": "O O O Si O Si Si Si O O O O O O Si O Si Si O O O O O O Si O Si O O Si Si Si O Si O O O Si Si O O O O O O O O Si O O O Si O Si O O O O O O Si O Si O Si O Si O Si O Si O O O O O O O Hf O O O O O O Hf Hf Hf O Hf O Hf O O Hf O O O O O O O O O O Hf O O Hf O O O O Hf O Hf Hf O O O O Hf O Hf O O Hf O O O Hf Hf O O Hf Hf Hf Hf O Hf Hf O O Hf O Y Y O Zr O O O O O Y O Zr O O Y O Zr O Zr O O", "tags": "1010001111111110011110001100010101011111001110111010111000000010011100001121121121221222111112221212112112221122111122222121122111112122222122211111111111111111111111", "positions_angstrom": [[3.745, 7.803, 16.375], [4.009, 0.845, 5.622], [2.037, 2.397, 11.955], [4.506, 9.771, 5.737], [3.148, 3.468, 6.09], [2.521, 4.906, 6.686], [3.48, 4.983, 9.682], [9.115, 2.971, 9.133], [6.529, 7.714, 11.12], [8.522, 5.179, 11.822], [7.626, 5.045, 14.323], [0.54, 8.354, 10.306], [2.03, 4.635, 10.462], [9.664, 6.724, 13.749], [4.622, 0.892, 14.756], [4.399, 2.02, 7.983], [7.486, 9.611, 5.929], [3.951, 2.214, 9.519], [0.692, 9.178, 18.318], [2.328, 2.277, 9.433], [7.53, 10.104, 11.823], [7.993, 0.663, 5.788], [10.472, 0.589, 6.172], [8.596, 8.468, 5.515], [7.253, 9.115, 10.613], [6.702, 5.38, 9.959], [9.773, 7.464, 6.07], [3.448, 8.718, 5.026], [9.188, 4.302, 8.2], [3.027, 0.954, 11.923], [3.411, 1.947, 6.685], [7.347, 4.356, 11.033], [0.634, 7.739, 5.181], [1.475, 3.077, 10.5], [2.069, 1.305, 7.343], [2.085, 10.222, 11.51], [0.545, 8.38, 15.409], [0.61, 7.382, 14.167], [8.973, 5.305, 13.378], [7.895, 3.098, 10.164], [2.666, 6.396, 5.978], [0.243, 10.16, 8.568], [8.598, 8.797, 9.71], [4.428, 3.69, 9.959], [10.435, 2.895, 10.119], [9.349, 5.873, 5.998], [6.093, 9.791, 9.67], [0.822, 9.188, 11.696], [1.215, 8.121, 12.836], [8.902, 1.745, 8.066], [4.17, 1.194, 10.77], [9.834, 4.478, 6.711], [4.231, 6.221, 10.409], [8.666, 10.461, 12.945], [8.614, 1.486, 13.412], [1.863, 9.152, 6.866], [10.144, 7.732, 7.647], [6.03, 9.548, 5.156], [9.42, 3.087, 5.906], [0.948, 4.583, 6.86], [9.185, 1.55, 6.466], [3.348, 5.159, 8.044], [5.78, 6.682, 10.099], [7.209, 9.273, 7.492], [2.166, 7.961, 5.752], [5.219, 2.39, 14.661], [10.085, 8.722, 9.02], [6.277, 3.863, 12.113], [1.078, 0.036, 7.228], [4.611, 9.432, 7.335], [5.838, 8.989, 8.29], [5.655, 7.423, 8.678], [0.577, 4.247, 20.327], [8.387, 0.501, 19.893], [1.692, 4.256, 23.921], [0.592, 0.761, 20.103], [0.606, 7.719, 20.382], [4.131, 0.747, 23.971], [9.755, 0.474, 18.256], [8.57, 6.128, 18.233], [1.727, 2.509, 21.965], [8.67, 0.723, 16.474], [1.691, 0.756, 23.918], [6.944, 7.75, 23.922], [8.324, 4.283, 19.966], [5.569, 4.25, 22.448], [0.321, 4.252, 22.446], [8.237, 5.999, 23.546], [3.483, 5.815, 18.029], [7.453, 2.365, 19.854], [3.479, 2.602, 18.159], [1.988, 5.927, 19.818], [6.1, 2.654, 18.394], [4.134, 4.249, 23.972], [5.568, 0.748, 22.449], [9.382, 0.752, 23.974], [0.603, 6.052, 18.351], [1.729, 9.5, 21.964], [5.933, 0.68, 20.295], [9.385, 4.251, 23.971], [1.016, 3.19, 18.082], [3.093, 7.659, 19.88], [9.7, 2.503, 22.156], [8.409, 9.496, 14.222], [3.161, 4.24, 20.072], [8.235, 9.498, 23.547], [9.705, 9.504, 22.158], [4.452, 2.498, 22.158], [7.175, 9.393, 19.794], [5.795, 4.4, 20.353], [6.979, 6.001, 21.963], [9.703, 6.001, 22.152], [5.784, 7.716, 20.215], [4.702, 4.226, 18.694], [5.776, 10.359, 15.19], [9.796, 4.304, 18.473], [8.234, 2.5, 23.549], [4.454, 9.498, 22.156], [6.98, 9.495, 21.965], [6.944, 4.253, 23.919], [1.693, 7.749, 23.915], [2.101, 2.346, 16.566], [1.73, 5.997, 21.959], [9.863, 7.67, 18.785], [8.612, 9.195, 18.063], [4.454, 5.998, 22.156], [0.318, 0.754, 22.448], [0.942, 0.785, 17.086], [5.965, 9.344, 18.112], [9.092, 2.386, 18.572], [2.002, 9.576, 19.88], [1.959, 2.54, 19.835], [9.385, 7.749, 23.968], [6.025, 5.937, 18.22], [0.321, 7.75, 22.443], [5.572, 7.748, 22.449], [2.985, 5.998, 23.544], [2.984, 2.5, 23.547], [4.134, 7.748, 23.972], [7.219, 6.015, 19.901], [2.985, 9.497, 23.546], [6.977, 2.499, 21.966], [6.941, 0.749, 23.919], [4.499, 7.757, 18.399], [7.469, 7.559, 16.038], [4.704, 0.774, 18.498], [9.383, 2.456, 15.126], [3.34, 9.507, 18.284], [5.658, 4.167, 13.958], [3.478, 0.81, 15.96], [8.385, 7.736, 20.201], [2.637, 4.136, 15.846], [3.096, 0.825, 20.047], [1.696, 6.212, 14.537], [1.762, 4.071, 13.76], [1.039, 2.339, 14.858], [7.52, 9.582, 15.962], [5.47, 5.116, 15.871], [8.923, 4.234, 16.57], [2.059, 9.442, 16.45], [3.94, 5.077, 13.732], [7.405, 5.708, 16.472], [10.074, 4.168, 13.678], [3.526, 5.909, 15.7], [10.077, 10.085, 12.184], [3.743, 0.696, 13.352]]}, "structure_after_r2SCAN": {"cell_angstrom": [10.5, 10.5, 29.0], "elements": "O O O Si O Si Si Si O O O O O O Si O Si Si O O O O O O Si O Si O O Si Si Si O Si O O O Si Si O O O O O O O O Si O O O Si O Si O O O O O O Si O Si O Si O Si O Si O Si O O O O O O O Hf O O O O O O Hf Hf Hf O Hf O Hf O O Hf O O O O O O O O O O Hf O O Hf O O O O Hf O Hf Hf O O O O Hf O Hf O O Hf O O O Hf Hf O O Hf Hf Hf Hf O Hf Hf O O Hf O Y Y O Zr O O O O O Y O Zr O O Y O Zr O Zr O O", "tags": "1010001111111110011110001100010101011111001110111010111000000010011100001121121121221222111112221212112112221122111122222121122111112122222122211111111111111111111111", "positions_angstrom": [[3.75, 7.692, 16.266], [4.009, 0.845, 5.622], [2.029, 2.344, 11.895], [4.506, 9.771, 5.737], [3.148, 3.468, 6.09], [2.521, 4.906, 6.686], [3.473, 4.987, 9.685], [9.109, 2.968, 9.122], [6.526, 7.703, 11.109], [8.532, 5.117, 11.748], [7.629, 4.978, 14.234], [0.551, 8.295, 10.257], [2.024, 4.634, 10.464], [9.691, 6.643, 13.633], [4.633, 0.771, 14.66], [4.399, 2.02, 7.983], [7.486, 9.611, 5.929], [3.946, 2.227, 9.507], [0.745, 9.067, 18.196], [2.329, 2.33, 9.382], [7.523, 10.084, 11.809], [7.993, 0.663, 5.788], [10.472, 0.589, 6.172], [8.596, 8.468, 5.515], [7.253, 9.1, 10.603], [6.684, 5.373, 9.925], [9.773, 7.464, 6.07], [3.448, 8.718, 5.026], [9.188, 4.302, 8.2], [3.002, 0.901, 11.865], [3.411, 1.947, 6.685], [7.331, 4.328, 10.979], [0.634, 7.739, 5.181], [1.466, 3.076, 10.471], [2.069, 1.305, 7.343], [2.065, 10.177, 11.429], [0.538, 8.287, 15.329], [0.623, 7.299, 14.084], [8.984, 5.22, 13.306], [7.86, 3.069, 10.11], [2.666, 6.396, 5.978], [0.243, 10.16, 8.568], [8.597, 8.79, 9.697], [4.424, 3.697, 9.957], [10.424, 2.897, 10.106], [9.349, 5.873, 5.998], [6.092, 9.789, 9.666], [0.834, 9.116, 11.648], [1.26, 8.047, 12.771], [8.902, 1.745, 8.066], [4.143, 1.173, 10.723], [9.834, 4.478, 6.711], [4.222, 6.228, 10.406], [8.682, 10.381, 12.918], [8.664, 1.406, 13.366], [1.863, 9.152, 6.866], [10.144, 7.732, 7.647], [6.03, 9.548, 5.156], [9.42, 3.087, 5.906], [0.948, 4.583, 6.86], [9.185, 1.55, 6.466], [3.348, 5.159, 8.044], [5.773, 6.677, 10.093], [7.209, 9.273, 7.492], [2.166, 7.961, 5.752], [5.214, 2.274, 14.583], [10.081, 8.715, 9.011], [6.261, 3.819, 12.044], [1.078, 0.036, 7.228], [4.611, 9.432, 7.335], [5.838, 8.989, 8.29], [5.655, 7.423, 8.678], [0.626, 4.124, 20.185], [8.434, 0.37, 19.772], [1.742, 4.116, 23.78], [0.642, 0.639, 19.967], [0.65, 7.575, 20.237], [4.181, 0.606, 23.83], [9.783, 0.348, 18.128], [8.619, 6.003, 18.114], [1.778, 2.369, 21.823], [8.627, 0.617, 16.406], [1.741, 0.615, 23.776], [6.994, 7.61, 23.78], [8.374, 4.158, 19.846], [5.619, 4.11, 22.306], [0.371, 4.112, 22.304], [8.287, 5.859, 23.404], [3.525, 5.711, 17.93], [7.49, 2.242, 19.717], [3.527, 2.484, 18.022], [2.036, 5.803, 19.679], [6.159, 2.538, 18.241], [4.184, 4.108, 23.83], [5.619, 0.608, 22.307], [9.432, 0.611, 23.832], [0.657, 5.927, 18.206], [1.78, 9.36, 21.822], [5.98, 0.542, 20.138], [9.435, 4.11, 23.83], [1.051, 3.052, 17.958], [3.137, 7.544, 19.758], [9.75, 2.363, 22.014], [8.427, 9.399, 14.174], [3.211, 4.111, 19.946], [8.285, 9.358, 23.406], [9.755, 9.364, 22.016], [4.502, 2.358, 22.017], [7.226, 9.268, 19.659], [5.85, 4.251, 20.21], [7.029, 5.861, 21.821], [9.753, 5.861, 22.011], [5.83, 7.593, 20.064], [4.743, 4.097, 18.566], [5.779, 10.227, 15.063], [9.836, 4.179, 18.364], [8.284, 2.36, 23.407], [4.504, 9.357, 22.014], [7.03, 9.355, 21.823], [6.994, 4.112, 23.777], [1.743, 7.609, 23.774], [2.136, 2.235, 16.444], [1.78, 5.857, 21.818], [9.912, 7.543, 18.652], [8.657, 9.064, 17.938], [4.504, 5.858, 22.014], [0.368, 0.614, 22.307], [0.922, 0.682, 16.902], [6.022, 9.22, 17.949], [9.135, 2.263, 18.457], [2.056, 9.464, 19.752], [2.009, 2.413, 19.706], [9.435, 7.608, 23.826], [6.065, 5.801, 18.101], [0.371, 7.61, 22.302], [5.622, 7.608, 22.307], [3.035, 5.858, 23.402], [3.034, 2.36, 23.405], [4.184, 7.608, 23.83], [7.268, 5.888, 19.769], [3.035, 9.357, 23.404], [7.027, 2.359, 21.824], [6.991, 0.609, 23.777], [4.533, 7.641, 18.282], [7.489, 7.431, 15.932], [4.755, 0.655, 18.333], [9.438, 2.327, 15.085], [3.391, 9.39, 18.164], [5.664, 4.06, 13.896], [3.507, 0.686, 15.874], [8.435, 7.609, 20.07], [2.612, 4.055, 15.776], [3.153, 0.71, 19.902], [1.706, 6.133, 14.457], [1.76, 4.002, 13.685], [1.095, 2.238, 14.734], [7.508, 9.452, 15.907], [5.47, 5.005, 15.781], [8.943, 4.108, 16.465], [2.079, 9.335, 16.341], [3.935, 4.94, 13.65], [7.428, 5.585, 16.374], [10.072, 4.079, 13.62], [3.533, 5.806, 15.601], [10.076, 9.98, 12.144], [3.724, 0.596, 13.276]]}, "run_times": ["melt and quench of 2 cells with the learned potential PET-MAD, 64 runs (166 atoms): 2,063 to 6,118 s each on 4 vCPUs (AMD EPYC, Intel Xeon).", "r²SCAN relaxation, 128 runs (166 atoms): 125 to 1,102 s each on 16 vCPUs (AMD EPYC, Intel Xeon).", "HSE06 single point, 4 runs (166 atoms): 423 to 1,475 s each on 16 vCPUs (AMD EPYC, Intel Xeon)."]}